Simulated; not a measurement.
{"material": "amorphous SiO₂/largely crystalline HfO₂ with an oxide layer of 50% La and 50% Sm", "family": "dipole layers between amorphous silica and largely crystalline hafnia", "design": {"dopant": "La", "codopant": "Sm", "share": 50}, "added_cations_1e14_per_cm2": {"La": 3.63, "Sm": 3.63}, "method": "Learned potentials made this structure. NEP89 quenched the two films, and PET-MAD relaxed them, and then, with every mass set to 25 u, melted the middle of the stack at 5000 K, held it at 3200 K for 4.5 ps, cooled it to 1400 K in 9 ps and then to 100 K, and relaxed it. r²SCAN in our DFT code at 500 eV (PAW, Γ point, dipole correction) then relaxed it for up to 12 steps, towards 0.12 eV/Å. Atoms tagged 0 stayed where the potentials put them, and those tagged 2 moved as one body. The undoped stacks' and crystalline oxides' values were calculated beforehand in our DFT code, with the same PAW files. A threshold shift is the vacuum step of a blank, which is the same stack with a layer of HfO₂, less this stack's. The learned potential is poor for open 4f shells, so it melted Y in place of Sm, and only the DFT relaxation tells the two apart. There Sm is trivalent, with its 4f electrons held in the core, so their levels are left out of the gap.", "check_against_measurements": "This method missed its check: for six elements, differences between mean shifts were 0.32 V off, where 0.25 was allowed and predicting no change gives 0.44. That supports a large change's direction, and not its size. The other quantities are unchecked. No measured shift was compared for Sm.", "limits": "There is no silicon channel, gate metal or fixed charge, and the layer was put at the interface by hand. The potentials have no explicit long-range electrostatics. PET-MAD's energies favour large dipoles more than r²SCAN's do, so it probably exaggerates differences between layers. The slab's free faces can set its gap. The melt's height is fixed by an assumed volume for each oxide, which the added thickness mostly repeats.", "note": "This is one small glass. Its step scatters from glass to glass by 0.6 to 1.2 V, depending on the layer, so only the mean of many is a prediction. A state's shares are as our DFT code divides it among the atoms, and another division would give other shares.", "caution": "Some of these results are doubtful; see the notes after them.", "zero_of_the_shifts": "The blank only adds HfO₂ to HfO₂, which should shift nothing, yet its vacuum step lies 0.26 ± 0.05 V from that of the stack with no layer, for an unknown cause. So the zero of these shifts is unsure by about that much, and those from the blank were mostly more negative than the measured ones.", "threshold_shift_of_all_cells_V": {"mean": -0.546, "standard_error": 0.072, "cells": 128, "mean_from_the_stack_with_no_layer": -0.282}, "r2SCAN": {"vacuum_step_hafnia_less_silica_eV": -0.729, "slab_gap_eV": 4.151, "highest_filled_state_shares": {"Si": 0.0, "O": 0.94, "Hf": 0.05, "Sm": 0.0, "La": 0.0}, "lowest_empty_state_shares": {"Si": 0.0, "O": 0.4, "Hf": 0.59, "Sm": 0.0, "La": 0.0}, "threshold_shift_V": -1.055, "largest_force_left_eV_per_angstrom": 0.068, "dopants": {"La": {"effective_coordination_number": 5.25, "oxygen_bond_angstrom": 2.409, "share_of_its_oxygens_on_Si": 0.47, "share_of_its_oxygens_on_Hf": 0.53}, "Sm": {"effective_coordination_number": 5.02, "oxygen_bond_angstrom": 2.32, "share_of_its_oxygens_on_Si": 0.55, "share_of_its_oxygens_on_Hf": 0.5}}, "Si_O_Si_bridges": 37, "oxygens_on_one_Si": 22, "O_O_bonds": 0}, "structure_from_the_learned_potentials": {"cell_angstrom": [10.5, 10.5, 30.0], "elements": "Si Si Si O O Si O Si O O O O O Si O Si O Si O O O Si O O Si O O O O O Si Si Si O Si Si O Si O O O O Si O Si O O O O O Si Si O O O Si Si O O O Si O O Si O O O O O O O O O O Hf O Hf Hf Hf O O Hf O O O O O O Hf Hf O Hf Hf O O Hf Hf O O Hf Hf Hf O O O Hf O Hf O Hf Hf O O O O O Hf O O Hf O O O O O O O O O O Hf O O O O O Hf O O Hf O O O Hf Sm La O La O O La Sm O O Sm O O O O O Sm O La O", "tags": "01111111100001010101110111110010001100111110011111000000000100001001011121112222112112211221212212122121211122121112112211112121121122212122222111111111111111111111", "positions_angstrom": [[6.223, 4.49, 6.754], [5.842, 4.226, 9.782], [8.942, 2.094, 11.247], [5.678, 1.157, 12.785], [9.936, 3.09, 14.551], [3.911, 6.404, 10.477], [2.925, 7.346, 9.578], [0.521, 5.683, 10.896], [0.664, 4.879, 12.267], [4.187, 0.811, 6.103], [7.568, 8.087, 6.205], [6.368, 3.982, 8.282], [7.666, 4.291, 6.006], [8.401, 10.229, 15.791], [9.73, 7.758, 7.686], [3.01, 2.333, 17.103], [4.166, 2.169, 8.298], [8.148, 5.874, 11.246], [9.373, 4.705, 7.94], [7.809, 2.757, 12.208], [4.075, 0.786, 10.556], [4.936, 7.371, 15.211], [4.89, 8.663, 6.558], [10.151, 1.271, 11.937], [2.586, 8.887, 15.974], [4.521, 5.164, 9.628], [7.946, 9.333, 17.093], [6.522, 9.589, 10.683], [3.679, 10.112, 8.397], [10.27, 10.38, 7.414], [7.346, 10.48, 9.596], [9.988, 9.17, 8.428], [6.169, 7.696, 7.014], [6.127, 0.39, 8.579], [6.43, 8.024, 10.267], [6.118, 2.612, 12.272], [9.416, 6.224, 5.657], [9.2, 7.764, 6.151], [1.111, 4.816, 9.612], [3.214, 5.873, 11.798], [8.346, 9.38, 14.436], [2.289, 9.459, 11.275], [1.805, 8.308, 10.269], [8.571, 9.499, 9.105], [10.389, 3.931, 8.953], [7.668, 7.438, 11.161], [9.762, 3.083, 10.194], [6.954, 5.083, 10.57], [5.092, 7.44, 10.903], [8.064, 1.25, 10.18], [9.216, 4.729, 6.31], [3.746, 9.859, 6.777], [6.428, 7.874, 8.638], [5.076, 3.48, 6.148], [2.205, 9.547, 6.236], [0.645, 10.102, 6.08], [0.906, 2.618, 6.411], [0.977, 9.071, 9.048], [0.717, 1.18, 5.609], [5.675, 2.889, 10.658], [3.995, 2.358, 6.677], [5.842, 6.102, 6.716], [2.51, 2.918, 6.285], [4.596, 0.791, 9.06], [1.786, 2.202, 16.08], [0.59, 2.769, 8.031], [10.373, 3.712, 5.734], [1.732, 7.491, 16.12], [10.183, 8.895, 5.385], [4.428, 1.792, 16.54], [9.112, 6.161, 15.246], [8.481, 5.676, 12.8], [9.73, 4.716, 22.792], [5.93, 6.174, 18.762], [2.883, 7.35, 20.465], [2.525, 9.697, 14.553], [0.98, 0.581, 23.085], [6.229, 8.489, 24.182], [2.725, 3.242, 24.185], [6.229, 9.963, 22.793], [1.18, 3.376, 20.475], [0.552, 4.998, 19.284], [6.229, 1.99, 22.6], [9.843, 1.11, 18.764], [4.457, 0.832, 20.916], [4.477, 1.946, 24.558], [0.979, 1.951, 24.558], [4.144, 8.389, 16.206], [6.01, 1.958, 20.376], [9.729, 3.244, 24.185], [2.73, 9.966, 22.799], [9.877, 2.198, 20.472], [6.226, 3.241, 24.184], [5.288, 8.08, 13.784], [0.979, 7.199, 24.558], [9.732, 8.494, 24.186], [8.173, 10.156, 18.869], [2.73, 1.993, 22.599], [6.518, 0.909, 18.654], [4.479, 0.579, 23.084], [4.477, 5.827, 23.078], [10.143, 4.928, 14.048], [6.232, 7.239, 22.596], [4.527, 8.394, 20.306], [7.975, 1.946, 24.556], [1.077, 10.213, 18.842], [1.666, 8.807, 20.059], [6.295, 2.202, 17.064], [7.98, 7.196, 24.551], [0.978, 5.832, 23.082], [6.186, 7.282, 20.468], [0.975, 4.393, 24.611], [7.9, 6.209, 21.018], [5.989, 3.341, 18.835], [2.059, 9.797, 17.205], [4.478, 4.387, 24.606], [2.737, 2.07, 20.543], [0.985, 6.186, 20.934], [9.735, 1.995, 22.601], [2.73, 8.491, 24.184], [9.895, 0.368, 15.99], [0.762, 4.614, 17.33], [1.0, 0.812, 20.837], [2.53, 1.618, 18.555], [7.977, 4.388, 24.607], [7.992, 1.186, 20.816], [9.732, 9.966, 22.798], [9.434, 3.703, 19.292], [9.921, 9.159, 18.937], [6.228, 4.713, 22.792], [2.275, 5.654, 16.484], [2.514, 1.451, 12.656], [4.48, 7.194, 24.551], [2.728, 7.243, 22.598], [9.74, 7.245, 22.599], [7.461, 1.07, 15.944], [7.978, 5.828, 23.08], [4.001, 5.981, 15.172], [2.726, 4.715, 22.796], [7.979, 0.577, 23.085], [4.481, 9.636, 24.609], [7.978, 9.638, 24.61], [0.981, 9.641, 24.615], [4.519, 4.799, 19.136], [4.096, 10.244, 12.699], [0.824, 0.954, 14.199], [1.588, 4.939, 14.764], [7.92, 5.918, 17.292], [9.722, 6.354, 18.759], [7.56, 8.735, 20.072], [9.789, 2.683, 16.824], [7.601, 7.457, 13.995], [0.818, 7.266, 11.02], [6.405, 6.92, 15.755], [3.432, 4.63, 13.445], [9.468, 5.697, 10.372], [7.612, 3.692, 16.73], [2.705, 5.987, 18.836], [4.493, 5.9, 20.942], [4.26, 3.34, 20.528], [9.62, 7.612, 20.454], [3.44, 3.94, 17.47], [1.741, 1.241, 10.634], [5.37, 3.776, 13.111]]}, "structure_after_r2SCAN": {"cell_angstrom": [10.5, 10.5, 30.0], "elements": "Si Si Si O O Si O Si O O O O O Si O Si O Si O O O Si O O Si O O O O O Si Si Si O Si Si O Si O O O O Si O Si O O O O O Si Si O O O Si Si O O O Si O O Si O O O O O O O O O O Hf O Hf Hf Hf O O Hf O O O O O O Hf Hf O Hf Hf O O Hf Hf O O Hf Hf Hf O O O Hf O Hf O Hf Hf O O O O O Hf O O Hf O O O O O O O O O O Hf O O O O O Hf O O Hf O O O Hf Sm La O La O O La Sm O O Sm O O O O O Sm O La O", "tags": "01111111100001010101110111110010001100111110011111000000000100001001011121112222112112211221212212122121211122121112112211112121121122212122222111111111111111111111", "positions_angstrom": [[6.223, 4.49, 6.754], [5.87, 4.32, 9.769], [8.946, 2.136, 11.253], [5.756, 1.275, 12.787], [9.994, 3.331, 14.468], [3.917, 6.428, 10.469], [2.987, 7.485, 9.639], [0.592, 5.735, 10.855], [0.647, 4.892, 12.203], [4.187, 0.811, 6.103], [7.568, 8.087, 6.205], [6.368, 3.982, 8.282], [7.666, 4.291, 6.006], [8.525, 10.597, 15.662], [9.73, 7.758, 7.686], [3.081, 2.808, 16.968], [4.166, 2.169, 8.298], [8.212, 5.975, 11.171], [9.373, 4.705, 7.94], [7.854, 2.864, 12.2], [4.106, 0.851, 10.559], [4.976, 7.599, 15.115], [4.89, 8.663, 6.558], [10.196, 1.356, 11.92], [2.716, 9.267, 15.914], [4.568, 5.269, 9.536], [7.974, 9.595, 16.853], [6.469, 9.604, 10.678], [3.679, 10.112, 8.397], [10.27, 10.38, 7.414], [7.346, 10.484, 9.604], [9.988, 9.17, 8.428], [6.169, 7.696, 7.014], [6.127, 0.39, 8.579], [6.416, 8.033, 10.259], [6.167, 2.749, 12.308], [9.416, 6.224, 5.657], [9.2, 7.764, 6.151], [1.136, 4.805, 9.586], [3.162, 5.753, 11.68], [8.468, 9.863, 14.245], [2.241, 9.625, 11.288], [1.824, 8.422, 10.306], [8.571, 9.499, 9.105], [10.389, 3.931, 8.953], [7.725, 7.539, 11.099], [9.719, 3.116, 10.168], [7.019, 5.194, 10.481], [5.131, 7.407, 10.966], [8.051, 1.232, 10.249], [9.216, 4.729, 6.31], [3.746, 9.859, 6.777], [6.428, 7.874, 8.638], [5.076, 3.48, 6.148], [2.205, 9.547, 6.236], [0.645, 10.102, 6.08], [0.906, 2.618, 6.411], [0.977, 9.071, 9.048], [0.717, 1.18, 5.609], [5.678, 3.036, 10.71], [3.995, 2.358, 6.677], [5.842, 6.102, 6.716], [2.51, 2.918, 6.285], [4.596, 0.791, 9.06], [1.949, 2.671, 15.836], [0.59, 2.769, 8.031], [10.373, 3.712, 5.734], [1.79, 7.928, 16.01], [10.183, 8.895, 5.385], [4.516, 2.257, 16.455], [9.199, 6.525, 15.129], [8.519, 5.807, 12.727], [9.729, 5.273, 22.665], [5.974, 6.669, 18.627], [2.89, 7.856, 20.327], [2.664, 10.065, 14.477], [0.98, 1.138, 22.958], [6.229, 9.046, 24.055], [2.725, 3.8, 24.057], [6.229, 10.52, 22.666], [1.189, 3.863, 20.373], [0.599, 5.466, 19.169], [6.229, 2.548, 22.472], [9.811, 1.588, 18.652], [4.464, 1.358, 20.789], [4.477, 2.503, 24.43], [0.979, 2.508, 24.43], [4.256, 8.701, 16.097], [6.029, 2.464, 20.25], [9.729, 3.802, 24.058], [2.73, 10.523, 22.672], [9.86, 2.684, 20.35], [6.226, 3.799, 24.057], [5.304, 8.327, 13.676], [0.979, 7.756, 24.431], [9.732, 9.051, 24.059], [8.168, 10.593, 18.544], [2.729, 2.55, 22.472], [6.551, 1.399, 18.556], [4.479, 1.136, 22.957], [4.477, 6.385, 22.951], [10.147, 5.174, 13.959], [6.232, 7.797, 22.468], [4.517, 8.906, 20.15], [7.975, 2.504, 24.429], [1.098, 10.697, 18.668], [1.599, 9.276, 19.917], [6.38, 2.681, 16.968], [7.98, 7.754, 24.424], [0.978, 6.39, 22.955], [6.2, 7.807, 20.319], [0.975, 4.95, 24.484], [7.896, 6.747, 20.882], [6.019, 3.838, 18.689], [2.24, 10.218, 17.133], [4.478, 4.945, 24.478], [2.739, 2.569, 20.406], [1.024, 6.675, 20.815], [9.735, 2.553, 22.474], [2.73, 9.049, 24.057], [10.038, 0.668, 15.97], [0.817, 4.99, 17.24], [1.011, 1.303, 20.686], [2.493, 2.12, 18.389], [7.977, 4.946, 24.48], [7.987, 1.747, 20.747], [9.731, 10.523, 22.671], [9.45, 4.207, 19.186], [9.949, 9.666, 18.616], [6.228, 5.27, 22.665], [2.302, 6.068, 16.324], [2.48, 2.216, 12.575], [4.48, 7.752, 24.424], [2.728, 7.8, 22.47], [9.74, 7.802, 22.471], [7.652, 1.458, 16.017], [7.978, 6.385, 22.953], [4.029, 6.253, 15.125], [2.726, 5.273, 22.669], [7.979, 1.135, 22.958], [4.481, 10.193, 24.482], [7.978, 10.195, 24.483], [0.981, 10.199, 24.487], [4.539, 5.317, 18.998], [4.284, 10.19, 12.671], [0.884, 1.248, 14.139], [1.549, 5.372, 14.647], [7.997, 6.337, 17.219], [9.812, 6.839, 18.602], [7.554, 9.255, 19.818], [9.868, 3.099, 16.756], [7.736, 7.807, 13.846], [0.895, 7.315, 11.056], [6.471, 7.202, 15.608], [3.274, 4.365, 13.36], [9.54, 5.805, 10.308], [7.727, 4.117, 16.614], [2.74, 6.48, 18.699], [4.508, 6.42, 20.805], [4.25, 3.849, 20.36], [9.7, 8.19, 20.29], [3.476, 4.403, 17.346], [1.804, 1.522, 10.634], [5.448, 3.887, 13.184]]}, "notes_on_the_results": {"known_limit": "Where our DFT code holds a lanthanide's 4f shell in the core, it uses pslibrary's PAW files with an added f projector. That projector was set by agreement with VASP, so a repeat in VASP isn't wholly independent. "}, "run_times": ["melt and quench of 2 cells with the learned potential PET-MAD, 64 runs (164 atoms): 2,513 to 6,662 s each on 4 vCPUs (AMD EPYC, Intel Xeon).", "r²SCAN relaxation in our DFT code, 128 runs (164 atoms): 166 to 1,082 s each on 16 vCPUs (AMD EPYC, Intel Xeon).", "HSE06 single point in our DFT code, 4 runs (164 atoms): 564 to 1,004 s each on 16 vCPUs (AMD EPYC, Intel Xeon)."]}